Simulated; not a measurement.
{"formula": "Tl2RuOF5", "space_group": "I4mm", "property": "band gap", "method": {"name": "HSE06, without phonons or spin–orbit coupling", "program": "dft", "known_error": "In our one test on a magnet of a 4d or 5d metal HSE06's gap was about 2 eV wider than the measured one, and in 44 magnetic insulators of 3d metals it missed by 0.7 eV on average."}, "notes": ["Whether the gap is direct is judged in the zone of the magnetic cell, which is twice as large as the crystal's primitive cell and folds its bands.", "Excitations within a partly filled d shell can absorb light far below this gap.", "Spin–orbit coupling, which is left out, may change this gap.", "The remaining notes are on the crystal's structure and ground state.", "The magnetic orders were compared without spin–orbit coupling, which is strong on Ru, and can change which is lowest.", "r²SCAN can choose the wrong magnetic order, or give one to a crystal that really has none."], "structure": {"cell": {"a": 5.86, "c": 9.12}, "sites": [["Tl", "4b", 0, 0.5, 0], ["Ru", "2a", 0, 0, 0.2453], ["O", "2a", 0, 0, 0.051], ["F", "2a", 0, 0, 0.4662], ["F", "8c", 0.2303, 0.2303, 0.256]], "relaxed_in": "r²SCAN", "starting_structure": "a calculated one from the Alexandria database"}, "values": {"band_gap_eV": 2.61, "gap_type": "indirect", "least_direct_gap_eV": 2.67, "band_gap_with_spin_orbit_eV": null}, "ground_state": {"method": "r²SCAN", "program": "dft", "energy_above_hull_meV_per_atom": 29, "band_gap_eV": 1.16, "band_gap_with_spin_orbit_eV": 1.13, "magnetic_order": "antiferromagnetic"}, "notes_on_the_results": {"notes": ["HSE06 with spin–orbit coupling isn't set up here for magnets. The change that the coupling makes in r²SCAN would leave a gap of 2.59 eV, but what it does to this partly filled shell there needn't hold in HSE06."]}, "run_times": {"this_property": ["HSE06 single point with band energies (18 atoms, 32 k-points, bands at 1 k-point, spin-polarised): 1.8 min on 16 vCPUs (Intel Xeon)."]}}